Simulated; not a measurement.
{"formula": "Cs2(OH)Br", "space_group": "P2_1/m", "property": "relaxed structure and formation energy", "method": {"name": "r²SCAN+rVV10", "program": "dft"}, "notes": ["A learned potential took the relaxation's first steps, and DFT finished it. No distortion of lower symmetry was looked for, except any that an order of spins or orbitals brings, so the crystal may be unstable against one.", "The hull is built from a list of measured and predicted phases of these elements, in the same method. Most of those were relaxed by a learned potential and then loosely by DFT, which in a few left the potential's cell as it was.", "The formation energy leaves out zero-point energy, which matters with so much hydrogen.", "A label such as Cs1 counts that element's sites, in the structure's order.", "The formation energy is relative to bcc Cs, O₂ molecules, H₂ molecules and solid Br₂.", "Our list of phases has no other structure of this formula, so none was compared.", "The gap in r²SCAN+rVV10 is typically 20 to 30% too narrow, by our tests."], "structure": {"cell": {"a": 7.143, "b": 4.65, "c": 9.43, "beta": 108.87}, "sites": [["Cs", "2e", 0.2057, 0.25, 0.3834], ["Cs", "2e", 0.2224, 0.25, 0.962], ["O", "2e", 0.806, 0.25, 0.8304], ["H", "2e", 0.6632, 0.25, 0.7912], ["Br", "2e", 0.6713, 0.25, 0.3024]], "relaxed_in": "r²SCAN+rVV10", "before_relaxation": {"source": "a calculated one, made by putting other elements into a structure from the Materials Project or the Crystallography Open Database and relaxing it with the learned potential PET-OMat", "space_group": "P2_1/m", "cell": {"a": 7.475, "b": 4.793, "c": 9.563, "beta": 108.35}, "sites": [["Cs", "2e", 0.2057, 0.25, 0.387], ["Cs", "2e", 0.2177, 0.25, 0.9609], ["O", "2e", 0.8173, 0.25, 0.828], ["H", "2e", 0.68, 0.25, 0.7913], ["Br", "2e", 0.6711, 0.25, 0.3014]]}}, "values": {"formation_energy_eV_per_atom": -1.681, "energy_above_hull_meV_per_atom": 22, "cohesive_energy_eV_per_atom": 3.33, "band_gap_eV": 3.99, "gap_is_direct": false, "least_direct_gap_eV": 4.18, "density_g_per_cm3": 4.06, "volume_Å3_per_atom": 29.64, "magnetic_order": "none", "dimensions_of_bonding": 3, "is_polar": false, "nearest_neighbours_Å": {"O–H": 0.97, "Cs–O": 2.83, "H–Br": 3.24}, "neighbours": {"Cs1": "2 O at 3.06 Å (99° apart) and 4 Br at 3.64 Å [CsO₂Br₄ octahedron, angles 72 to 100°]", "Cs2": "3 O (1 at 2.83 and 2 at 3.09 Å) and 3 Br (2 at 3.66 and 1 at 3.73 Å)", "O": "1 H at 0.97 Å and 5 Cs (1 at 2.83, 2 at 3.06 and 2 at 3.09 Å)", "H": "1 O at 0.97 Å, facing 2 Br at 3.24 Å (O–H···Br 134°, beyond van der Waals contact)", "Br": "2 H at 3.24 Å (bonded to other atoms) and 7 Cs (4 at 3.64, 2 at 3.66 and 1 at 3.73 Å)"}, "lowest_mixture_of_other_formulas": [{"formula": "CsOH", "space_group": "Cmc2_1", "share_of_atoms": 0.6, "formation_energy_eV_per_atom": -1.466, "structure_is_from": "the Materials Project"}, {"formula": "CsBr", "space_group": "Pm-3m", "share_of_atoms": 0.4, "formation_energy_eV_per_atom": -2.06, "structure_is_from": "the Materials Project"}], "energy_above_that_mixture_meV_per_atom": 22}, "notes_on_the_results": {"notes": ["The relaxed crystal is itself among the listed phases, one from OQMD.", "No moments survive from a start with parallel spins.", "The band gap is indirect, from the zone-boundary point k = (0.5, 0.5, 0) to Γ. The least direct gap lies at Γ. Here k is in the reciprocal axes of the conventional cell."], "on_the_method": {"known_error": "On compounds with a large volume per atom in our tests, it missed measured formation enthalpies by 0.06 eV per atom and volumes by 1.7% on average. Its competing phases and elements may have used any of our builds. Put on one zero, their energies agreed within 0.13 meV per atom in nine of ten, but about one magnetic run in fifty ended in another state."}}, "run_times": {"relaxation_and_ground_state": ["r²SCAN+rVV10 single point (10 atoms, 36 k-points, spin-polarised): 13 s on 4 vCPUs (Intel Xeon).", "r²SCAN+rVV10 single point (10 atoms, 140 k-points): 7 s on 16 vCPUs (Intel Xeon).", "r²SCAN+rVV10 relaxation (10 atoms, 36 k-points, 5 steps): 8 s on 16 vCPUs (Intel Xeon).", "r²SCAN+rVV10 single point with band energies (10 atoms, 36 k-points, bands at 93 k-points): 9 s on 16 vCPUs (Intel Xeon).", "r²SCAN+rVV10 single point with band energies, 2 runs (10 atoms, 36 k-points): 12 s (bands at 10 k-points) and 15 s (bands at 25 k-points) on 4 vCPUs (Intel Xeon).", "Together these used 9.1 vCPU-minutes."]}}